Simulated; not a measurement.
{"formula": "DyAs", "space_group": "Fm-3m", "property": "relaxed structure and ground state", "method": {"name": "vdW-DF-cx", "program": "VASP 6.6.1", "in_general": "The crystal is relaxed with density functional theory in VASP, a plane-wave PAW code, using vdW-DF-cx, a nonlocal van der Waals functional, with spin. DFT starts from a learned potential's guess (PET-MAD or PET-OMat) where that lies near the starting structure, and from the starting structure too where the guess goes far. A few collinear magnetic orders are tried wherever a moment survives, and the relaxation keeps the starting symmetry unless such an order lowers it. All this is at 0 K, for perfectly ordered crystals, without zero-point energy, spin–orbit coupling or a Hubbard U. VASP gives the energies, forces and stresses, and our own optimiser moves the atoms and the cell, with the stress corrected for the finite cutoff.", "caveats": ["Holding 4f in the core can leave false steps in formation energy against La and Lu, which keep it in the valence. We haven't measured them in vdW-DF-cx. A frozen 4f shell overstates the lanthanides' contraction. In our r²SCAN tests against measured cells, insulators' volumes were typically 2% too large with Pr or Nd and 1 to 2% too small with Dy to Tm, against 0.5% too large with Y, La or Lu.", "Our PAW files hold the 4f electrons of Dy in the core, as those of a trivalent ion, so its 4f moments and levels are left out unless a method treats that shell by name."]}, "notes": ["Dy is calculated as trivalent, with its 4f electrons held in the core, so their moment and levels are left out.", "Holding 4f in the core can leave false steps in formation energy against La and Lu, which keep it in the valence. We haven't measured them in vdW-DF-cx. A frozen 4f shell overstates the lanthanides' contraction. In our r²SCAN tests against measured cells, insulators' volumes were typically 2% too large with Pr or Nd and 1 to 2% too small with Dy to Tm, against 0.5% too large with Y, La or Lu."], "structure": {"cell": {"a": 5.745}, "sites": [["Dy", "4a", 0, 0, 0], ["As", "4b", 0.5, 0.5, 0.5]], "relaxed_in": "vdW-DF-cx", "starting_structure": "a measured one from the Crystallography Open Database", "before_relaxation": {"space_group": "Fm-3m", "cell": {"a": 5.78}, "sites": [["Dy", "4a", 0, 0, 0], ["As", "4b", 0.5, 0.5, 0.5]]}}, "values": {"volume_Å3_per_atom": 23.7, "density_g_per_cm3": 8.32, "formation_energy_eV_per_atom": -1.604, "band_gap_eV": 0.0, "magnetic_order_without_4f_moments": "none"}, "measured": ["Measured at an unlisted temperature: a = 5.780 Å (Wyckoff, Crystal Structures, volume 1, 1963; COD 9008623). The relaxed volume is 1.8% smaller."], "notes_on_the_results": {"notes": ["Relaxed DyAs: space group Fm-3m, 2 atoms in the primitive cell, 23.70 Å³ per atom, 8.32 g/cm³", "Neighbours: Dy has 6 As at 2.87 Å [DyAs₆ octahedron]. As has 6 Dy at 2.87 Å.", "Formation energy: −1.604 eV per atom, from hcp Dy (space group P6_3/mmc) and grey As (space group R-3m).", "Magnetism: no moments. No lower state came from starting with parallel spins. Dy's 4f moment is left out, since its 4f electrons are held in the core.", "Band gap (vdW-DF-cx): none, so it is a metal. Its electrons could fill whole bands, but these overlap the next by at least 1.12 eV. The density of states at the Fermi level, averaged over about 0.1 eV, is 0.11 per eV per atom."]}, "run_times": {"this_calculation": ["VASP, vdW-DF-cx single point, 3 runs (2 atoms, light settings): from 10 s (5×5×5 k-mesh, spin-polarised) to 18 s (1,024 k-points, spin-polarised) on 16 vCPUs, summing to 39 s.", "The learned potential PET-OMat, finite-difference Hessian to precondition DFT's relaxation, 2 runs (2 atoms): 9 to 11 s each on 4 vCPUs (Intel Xeon).", "VASP, vdW-DF-cx relaxation, 2 runs (2 atoms, 3 steps): 31 s (1,024 k-points) and 45 s (13×13×13 k-mesh) on 16 vCPUs (Intel Xeon).", "VASP, vdW-DF-cx single point with band energies (2 atoms, 1,024 k-points, bands at 96 k-points): 19 s on 16 vCPUs (AMD EPYC).", "Together these used 37 vCPU-minutes."]}}